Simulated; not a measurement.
{"formula": "RbLuMnSe3", "space_group": "Cmcm", "property": "magnetocrystalline anisotropy and orbital moments", "method": {"name": "r²SCAN with spin–orbit coupling, in the projected form, by second variation", "program": "dft", "known_error": "On insulators with first-row d³ or high-spin d⁵ ions in our tests, it missed the measured anisotropy by up to 0.35 meV per magnetic atom. On eight of those in the DFT code, second variation missed by up to 0.13 meV, which was half of that crystal's measured value, and gave the wrong sign for one with a tiny anisotropy. r²SCAN has no unique form for spins that can tilt. On 60 random magnets with small cells, in the DFT code but with older PAW data and coarser k-meshes, the spin–orbit part in its multicollinear form, which we trust less, differed from the projected form's by a median of 21%, and had the other sign for 6. In the projected form, second variation came within 10% of self-consistent runs for 56 of the 58 of those that had both."}, "notes": ["In the calculated order, spins are opposed in all of the Mn–Mn pairs at 4.09 Å and in none at 5.52 Å. The real crystal's pattern can be another.", "The anisotropy is for 0 K, and includes the dipolar energy. We haven't tested the orbital moments against measurements.", "The remaining notes are on the crystal's structure and ground state.", "Without a U, the gap in r²SCAN+rVV10 of a compound with moments on an open d shell can be several times too narrow.", "r²SCAN+rVV10 can choose the wrong magnetic order, or give one to a crystal that really has none."], "caution": "Some of these results are doubtful; see the notes after them.", "values": {"anisotropy_constant_MJ_per_m3": 0.13, "anisotropy_energy_meV_per_magnetic_atom": 0.13, "easy_axis": "[0.04 1 0]", "hard_axis": "c", "direction_is_clear_of_the_known_error": false, "orbital_moments_μB": {"spins along [0.04 1 0]": {"Mn": 0.022}, "spins along [1 0 0]": {"Mn": 0.021}}}, "structure": {"cell": {"a": 4.088, "b": 15.054, "c": 10.779}, "sites": [["Rb", "4c", 0, 0.2576, 0.25], ["Lu", "4a", 0, 0, 0], ["Mn", "4c", 0, 0.5396, 0.25], ["Se", "4c", 0, 0.9407, 0.25], ["Se", "8f", 0, 0.3765, 0.553]], "relaxed_in": "r²SCAN+rVV10", "starting_structure": "a calculated one, made by putting other elements into a structure from the Materials Project or the Crystallography Open Database and relaxing it with the learned potential PET-OMat"}, "ground_state": {"method": "r²SCAN+rVV10", "program": "dft", "energy_above_hull_meV_per_atom": 0, "magnetic_order": "antiferromagnetic"}, "notes_on_the_results": {"notes": ["Spin–orbit coupling is added to the collinear state by second variation. In r²SCAN the spin moments within atomic spheres are Mn ±4.10 μB. Without spin–orbit coupling, and on a rough k-mesh, the gap is about 2.2 eV.", "The easiest direction comes out as [0.04 1 0]. Spins along [1 0 0] cost 0.132 meV per magnetic atom more, and along c, the hardest, 0.287. The barrier between the first two is K = 0.128 MJ/m³. In our tests on insulators semilocal functionals have missed by as much as this K, so which direction is easiest is in some doubt. The order has less symmetry than the crystal, and this is for the domain whose spins are reversed by the shortest step along [1 −1 0] and kept by that along [110].", "In meV per magnetic atom, the energy along [1 0 0] less that along [0.04 1 0] is made of +0.083 from spin–orbit coupling in second variation and +0.049 from the dipolar fields between the atoms (without a sample's shape). Half the change in each element's spin–orbit energy is Rb +0.000, Lu +0.007, Mn +0.019, Se +0.054. That splits what two elements cause together equally between them, and would add up to the first part if second order were exact.", "Orbital moments are means over a site's atoms, projected on orthogonalised (Löwdin) atomic orbitals, in second variation, and positive where parallel to the atom's spin.", "The dipolar part is summed over the spin density of the run without spin–orbit coupling. It leaves out each atom's field on itself, taking an atom to be all the points that lie nearest to it.", "In its projected form, r²SCAN sees the spin density only along the direction that is being tested, so a tilt of the spins away from that direction has no exchange field.", "The finest k-mesh has 160 points, with a smearing of 0.05 eV. The directions are compared by their free energies at that smearing. The PAW data and the cutoff, of 528 eV, are the defaults of the DFT code."]}, "run_times": {"this_property": ["r²SCAN single point (24 atoms, 20 k-points, spin-polarised): 18 s on 8 vCPUs (Intel Xeon).", "NumPy and SciPy, dipolar sum over the spin density: 13 s on 8 vCPUs (Intel Xeon).", "r²SCAN single point with force-theorem magnetic anisotropy, continued from the converged state, 2 runs (24 atoms, 20 k-points, spin-polarised): 83 s and 3.9 min (160-point k-mesh for the non-self-consistent bands) on 8 vCPUs (Intel Xeon).", "Together these used 46 vCPU-minutes."]}}